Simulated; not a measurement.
{"formula": "CoFeSe2", "space_group": "P-4m2", "property": "band gap", "method": {"name": "HSE06, without phonons or spin–orbit coupling", "program": "dft", "known_error": "In our tests on 44 magnetic insulators of 3d metals, HSE06 missed the measured gap, mostly an edge of absorption, by 0.7 eV on average, and was usually too wide."}, "notes": ["Whether the gap is direct is judged in the zone of the magnetic cell, which is 4 times as large as the crystal's primitive cell and folds its bands.", "HSE06 can open a false gap in a magnetic chalcogenide, pnictide or intermetallic compound of V, Cr, Fe, Co or Ni that is really a metal, or make a real gap far too wide: in one of our tests three times the measured one.", "The remaining notes are on the crystal's structure and ground state.", "r²SCAN's large moments can open a gap in a chalcogenide or pnictide of Fe, Co or Ni that is really a metal, as FeSe is, though a real gap may also be over twice as wide.", "r²SCAN+rVV10 can choose the wrong magnetic order, or give one to a crystal that really has none."], "caution": "The crystal's structure or ground state is in some doubt; see the notes after the results.", "structure": {"cell": {"a": 3.819, "c": 5.555}, "sites": [["Co", "1a", 0, 0, 0], ["Fe", "1b", 0.5, 0.5, 0], ["Se", "2g", 0, 0.5, 0.2643]], "relaxed_in": "r²SCAN+rVV10", "starting_structure": "a calculated one from the Alexandria database"}, "values": {"band_gap_eV": 1.6, "gap_type": "indirect", "least_direct_gap_eV": 1.89}, "ground_state": {"method": "r²SCAN+rVV10", "program": "dft", "energy_above_hull_meV_per_atom": 36, "band_gap_eV": 0.62, "magnetic_order": "antiferromagnetic"}, "notes_on_the_results": {"notes": ["The remaining notes are on the crystal's structure and ground state.", "Learned potentials relaxed some other structures of this formula and put them higher, and DFT didn't calculate them, so one may still be lower.", "In its magnetic order, a distortion strains the crystal by up to 1.7% and shifts atoms by up to 0.10 Å, which is averaged out in the structure that is given."]}, "run_times": {"this_property": ["HSE06 single point with band energies (16 atoms, 3×3×3 k-mesh, bands at 10 k-points, spin-polarised): 2.1 min on 16 vCPUs (AMD EPYC)."]}}